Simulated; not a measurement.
{"subject": "A step of wet etching: the Ge–Sn bond of GeH₂(OH)–SnH₃, attacked in water by H₂O₂, as an oxidant, with 3 further water molecules", "context": "The cluster is a free molecule that stands for one site of GeSn, with no lattice to hold it. The etchant is met in peroxide baths. Clusters and etchants are crossed systematically, so this needn't be a workable etch, and one step's rate isn't a film's etch rate.", "cluster_smiles": "[OH][GeH2:1][SnH3:2]", "etchant_smiles": "[OH:3][OH:4]", "numbered_atoms": "1 is the centre, 2 leaves it, and 3 or an atom like it attacks, and parts from 4. Protons on N, O, S and halogens are free to move, so the names are of the starting forms.", "total_charge": 0, "method": {"search": "A learned potential (OrbMol-v2), with a correction for the solvent that we fitted to DFT, searched at random for the complexes, intermediates and saddles, with protons passing directly or by way of the other molecules. It kept only paths on which the named etchant breaks the named bond, though a water may bind the centre too, and which leave the cluster's other bonds whole. So an attack by another of the molecules, on another bond or on a capping group may be faster. Most of that search ran on a quicker network that we taught to copy the potential, which then refined the lowest. A further search sought only a 1,2-shift, in which the oxidant's O binds one end of the bond, and the other end moves on to it as the oxidant splits. All structures are closed shells, so no path by way of radicals, or of the solid's own electrons and holes, was searched.", "structures_and_vibrations": "B3LYP-D4 in PySCF, in a C-PCM continuum of water with SMD's radii (but at least 2 Å for metals), then converged the lowest candidates, followed each saddle downhill to both its ends by relaxations in short steps, and gave the vibrations, by differences of its forces. Its basis is def2-SVP on H to F, and def2-TZVP on heavier atoms without the main groups' f functions, with diffuse functions on N, chalcogens and halogens. Every structure, vibration and energy here is from DFT or beyond. ", "energies": "Final energies are single points by PySCF, in the def2-TZVPD basis with density fitting, in SMD's continuum of water at 25 °C, with SMD18's radii for Br and I and at least 2 Å for each metal. Elements past Kr have def2's scalar-relativistic core potentials, and there is no other relativity, no spin–orbit coupling and no counterpoise correction. The second continuum is C-PCM, with 1.2 times the van der Waals radii (1.32 Å for H, and at least 2.4 Å for metals) and no surface tensions. The values in a vacuum are on the same structures. There most ions with two or more negative charges don't bind their last electrons, which only the basis holds in. CCSD(T) is a composite estimate of its basis limit in a vacuum, with ωB97M-V's solvation energy added: Hartree–Fock in quadruple zeta, MP2's correlation extrapolated from triple and quadruple zeta (both by PySCF), and Psi4's DLPNO-CCSD(T) less its local MP2 in triple zeta, with its normal cut-offs, but for a tight one on pairs and looser ones on triples. The bases are jun-cc-pV(n+d)Z for H, B to F and Al to Cl, cc-pwCVnZ for the d block, and aug-cc-pwCVnZ less its highest diffuse shell for the heavier p block, with core potentials from Cu on. The d block's outer cores and the heavier p block's d shells are correlated, and other cores are frozen. On 14 small reactions of ours, the local approximation was 0.014 eV (0.6% of their mean size) from canonical CCSD(T) on average, and at most 0.04 eV (3%), and bound every complex a little too weakly.", "charges_and_bond_orders": "Charges, Wiberg's bond orders (both in intrinsic atomic orbitals) and frontier levels are ωB97M-V's in SMD. Atoms are numbered by their lines in that point's own structure, and angles are in degrees.", "free_energies": "A free energy adds to each method's energy the zero-point and thermal terms of a rigid rotor and harmonic oscillator, with Grimme's free-rotor entropy for soft modes, at 1 mol/L. Each state is the lowest arrangement that was found for it, with no symmetry number or entropy of conformers, so values are for one bond. Changes of conformer and of hydrogen bonds, the moves of protons away from an intermediate's centre or within the reactants' and products' complexes, and a metal's uptake of water are all taken to be fast.", "barriers_and_rates": "The barrier is the largest rise in free energy along the path, from the separate reactants, their complex, or any intermediate that is reached before that rise's top. B3LYP-D4, with estimated thermal terms, judges which minima off the path are so reached. But where such a minimum seemed deep enough to raise the barrier, and its way in lay within about 30 kJ/mol of that top, ωB97M-V at 25 °C settles it for all methods. Every method's barrier is along the path that is lowest by ωB97M-V, which needn't be its own lowest. Rates are Eyring's, with no tunnelling or recrossing. The continuum is that of pure water at 25 °C at every temperature, which is a rough stand-in for a hot or concentrated bath, and its own entropy is counted in the energy. Bringing molecules together costs a gas's entropy here, so a barrier from the separate reactants probably grows too fast with temperature, by roughly 15 kJ/mol in 100 K, and these rates give no reliable activation energy."}, "known_errors": "These calculations missed their check against measurements, in every method. On 31 measured rates of molecules in water, ωB97M-V's barriers are 13 kJ/mol (17%) off on average, which is over a hundredfold in rate. It orders 49 of 53 clearly different pairs of molecules' rates rightly, but its differences are about as far off as the measured ones are large. Against 19 etch rates of Si, Ge and their compounds, each taken as one site's barrier, it's 27 kJ/mol (30%) off, and orders only 16 of 21 clear pairs rightly, so it doesn't predict selectivities. Its 22 activation energies are 30 kJ/mol (51%) too low on average. No molecule tested an oxidation, fluoride's attack on Si, or any bond of Si or Ge but Si–O, and nothing tested HfO₂, ZrO₂, a low-k film or any III–V compound but AlN. In our oxidations by peroxides, ωB97M-V is on average 14 kJ/mol (about 12% of the barrier) above CCSD(T) at 100 highest saddles whose O–O is over 1.7 Å, by up to 49, but on average level with it at 292 shorter ones. So a barrier with a long O–O is probably too high, and its choice between two mechanisms with unlike O–O lengths is unreliable. The products' complex is the lowest oxidised form that was found, which may lie further steps beyond the last saddle. In our own tests, three new searches in place of the one, with an earlier and less thorough way of following them up, moved 102 barriers by 4 kJ/mol (6%) on average, 13 of them by over 10, and by at most 26. Converging and vibrating the structures again in a triple-zeta basis on every atom moved 21 smaller cases' barriers by 1.2 kJ/mol (1.4%) on average, and by at most 4. The forces leave out the grid's response. Adding it, on a finer grid, moved 34 structures' free energies by 0.3 kJ/mol on average (0.4% of a typical barrier), and by at most 3.", "separate_reactants": {"about": "The zero of every level is the cluster alone at 1 mol/L, and the etchant together with its waters at 1 mol/L, each in the continuum.", "cluster": {"centre": "Ge2", "centre's_charge": 0.6, "centre's_neighbours": [{"atoms": "Ge2–Sn3", "group": "SnH₃, which leaves", "length_ang": 2.619, "bond_order": 0.94, "charge": 0.57}, {"atoms": "Ge2–O1", "group": "OH", "length_ang": 1.839, "bond_order": 0.73, "charge": -0.9, "hydrogen_bonds_accepted": 0, "angle_from_the_leaving_atom": 110}, {"atoms": "Ge2–H5", "group": "H", "length_ang": 1.547, "bond_order": 0.93, "charge": -0.11, "angle_from_the_leaving_atom": 113}, {"atoms": "Ge2–H6", "group": "H", "length_ang": 1.54, "bond_order": 0.95, "charge": -0.1, "angle_from_the_leaving_atom": 115}], "highest_filled_eV": -9.3, "lowest_empty_eV": 0.994}, "etchant_with_its_waters": {"molecules": "H₂O₂ + 3 H₂O", "highest_filled_eV": -10.452}}, "mechanism": "oxidation in several steps", "lowest_path_found": [{"point": "the reactants' complex", "molecules": "GeSnH₆O + H₂O₂ + 3 H₂O", "free_energy_at_25_C_kJ_per_mol": {"ωB97M-V": 23.2, "PBE0-D3(BJ)": 18.8, "r²SCAN-D4": 17.2, "LC-ωPBE-D3(BJ)": 24.2, "ωB97M-V in C-PCM": 26.0}, "energy_without_thermal_terms_by_ωB97M-V_kJ_per_mol": -35.6, "centre": "Ge2", "centre's_charge": 0.59, "centre's_neighbours": [{"atoms": "Ge2–Sn3", "group": "SnH₃, which leaves", "length_ang": 2.617, "bond_order": 0.94, "charge": 0.57}, {"atoms": "Ge2–O1", "group": "OH", "length_ang": 1.847, "bond_order": 0.7, "charge": -0.81, "hydrogen_bonds_accepted": 2, "angle_from_the_leaving_atom": 107}, {"atoms": "Ge2–H10", "group": "H", "length_ang": 1.544, "bond_order": 0.94, "charge": -0.1, "angle_from_the_leaving_atom": 115}, {"atoms": "Ge2–H11", "group": "H", "length_ang": 1.539, "bond_order": 0.95, "charge": -0.09, "angle_from_the_leaving_atom": 116}]}, {"point": "saddle 1", "what": "Between the two ends of its descents, Ge2–O5 forms, H21 moves from O5 to O8 and H22 moves from O8 to O7.", "unstable_mode_per_cm": "294i", "that_mode_mostly_changes": ["O8–H22", "O7–H22"], "free_energy_at_25_C_kJ_per_mol": {"ωB97M-V": 95.9, "PBE0-D3(BJ)": 87.2, "r²SCAN-D4": 74.4, "LC-ωPBE-D3(BJ)": 93.9, "ωB97M-V in C-PCM": 105.6}, "energy_without_thermal_terms_by_ωB97M-V_kJ_per_mol": 42.9, "centre": "Ge2", "centre's_charge": 0.59, "centre's_neighbours": [{"atoms": "Ge2–Sn3", "group": "SnH₃, which leaves", "length_ang": 2.626, "bond_order": 0.93, "charge": 0.49}, {"atoms": "Ge2–O1", "group": "OH", "length_ang": 1.983, "bond_order": 0.5, "charge": -0.9, "hydrogen_bonds_accepted": 1, "angle_from_the_leaving_atom": 95}, {"atoms": "Ge2–O5", "group": "O(O)", "length_ang": 2.154, "bond_order": 0.34, "charge": -0.54, "hydrogen_bonds_accepted": 1, "angle_from_the_leaving_atom": 91}, {"atoms": "Ge2–H10", "group": "H", "length_ang": 1.542, "bond_order": 0.91, "charge": -0.12, "angle_from_the_leaving_atom": 125}, {"atoms": "Ge2–H11", "group": "H", "length_ang": 1.543, "bond_order": 0.93, "charge": -0.11, "angle_from_the_leaving_atom": 117}], "other_changing_bonds": [{"atoms": "O5–H21", "length_ang": 1.514, "bond_order": 0.21}, {"atoms": "O7–H22", "length_ang": 1.133, "bond_order": 0.5}, {"atoms": "O8–H21", "length_ang": 1.036, "bond_order": 0.64}, {"atoms": "O8–H22", "length_ang": 1.305, "bond_order": 0.34}]}, {"point": "intermediate 1", "what": "an adduct", "molecules": "GeSnH₇O₃⁻ + H₃O⁺ + 2 H₂O", "free_energy_at_25_C_kJ_per_mol": {"ωB97M-V": 93.0, "PBE0-D3(BJ)": 84.9, "r²SCAN-D4": 71.0, "LC-ωPBE-D3(BJ)": 92.0, "ωB97M-V in C-PCM": 99.3}, "energy_without_thermal_terms_by_ωB97M-V_kJ_per_mol": 40.9, "centre": "Ge2", "centre's_charge": 0.59, "centre's_neighbours": [{"atoms": "Ge2–Sn3", "group": "SnH₃, which leaves", "length_ang": 2.629, "bond_order": 0.92, "charge": 0.49}, {"atoms": "Ge2–O1", "group": "OH", "length_ang": 1.999, "bond_order": 0.48, "charge": -0.9, "hydrogen_bonds_accepted": 1, "angle_from_the_leaving_atom": 94}, {"atoms": "Ge2–O5", "group": "O(O)", "length_ang": 2.119, "bond_order": 0.37, "charge": -0.54, "hydrogen_bonds_accepted": 1, "angle_from_the_leaving_atom": 85}, {"atoms": "Ge2–H10", "group": "H", "length_ang": 1.542, "bond_order": 0.92, "charge": -0.12, "angle_from_the_leaving_atom": 126}, {"atoms": "Ge2–H11", "group": "H", "length_ang": 1.543, "bond_order": 0.93, "charge": -0.11, "angle_from_the_leaving_atom": 118}]}, {"point": "saddle 2", "what": "Between the two ends of its descents, Sn3–O4 forms, Ge2–Sn3 breaks and O4–O5 breaks.", "unstable_mode_per_cm": "393i", "that_mode_mostly_changes": ["O4–O5", "Sn3–O4", "Ge2–O4"], "free_energy_at_25_C_kJ_per_mol": {"ωB97M-V": 128.2, "PBE0-D3(BJ)": 120.2, "r²SCAN-D4": 93.7, "LC-ωPBE-D3(BJ)": 146.0, "ωB97M-V in C-PCM": 130.0}, "energy_without_thermal_terms_by_ωB97M-V_kJ_per_mol": 88.7, "centre": "Ge2", "centre's_charge": 0.69, "centre's_neighbours": [{"atoms": "Ge2–Sn3", "group": "SnH₃(O), which leaves", "length_ang": 2.701, "bond_order": 0.76, "charge": 0.53}, {"atoms": "Ge2–O1", "group": "OH", "length_ang": 1.935, "bond_order": 0.54, "charge": -0.9, "hydrogen_bonds_accepted": 1, "angle_from_the_leaving_atom": 95}, {"atoms": "Ge2–O4", "group": "O(O)(Sn)", "length_ang": 2.048, "bond_order": 0.43, "charge": -0.55, "hydrogen_bonds_accepted": 0, "angle_from_the_leaving_atom": 66}, {"atoms": "Ge2–H10", "group": "H", "length_ang": 1.541, "bond_order": 0.92, "charge": -0.12, "angle_from_the_leaving_atom": 121}, {"atoms": "Ge2–H11", "group": "H", "length_ang": 1.543, "bond_order": 0.92, "charge": -0.12, "angle_from_the_leaving_atom": 121}], "other_changing_bonds": [{"atoms": "Sn3–O4", "length_ang": 2.645, "bond_order": 0.17}, {"atoms": "O4–O5", "length_ang": 1.616, "bond_order": 0.77}], "other_imaginary_modes_counted_as_real_per_cm": ["10i"]}, {"point": "the products' complex", "molecules": "GeSnH₆O₂ + 4 H₂O", "free_energy_at_25_C_kJ_per_mol": {"ωB97M-V": -342.2, "PBE0-D3(BJ)": -331.1, "r²SCAN-D4": -344.0, "LC-ωPBE-D3(BJ)": -343.3, "ωB97M-V in C-PCM": -335.7}, "energy_without_thermal_terms_by_ωB97M-V_kJ_per_mol": -406.1, "centre": "Ge2", "centre's_charge": 1.16, "centre's_neighbours": [{"atoms": "Ge2–Sn3", "group": "SnH₃(O), which leaves", "length_ang": 3.435, "bond_order": 0, "charge": 1.04}, {"atoms": "Ge2–O1", "group": "OH", "length_ang": 1.815, "bond_order": 0.74, "charge": -0.87, "hydrogen_bonds_accepted": 1}, {"atoms": "Ge2–O5", "group": "O(Sn)", "length_ang": 1.791, "bond_order": 0.79, "charge": -0.98, "hydrogen_bonds_accepted": 1}, {"atoms": "Ge2–H10", "group": "H", "length_ang": 1.533, "bond_order": 0.91, "charge": -0.11}, {"atoms": "Ge2–H11", "group": "H", "length_ang": 1.532, "bond_order": 0.91, "charge": -0.11}]}], "barrier": {"at_25_C_kJ_per_mol": {"ωB97M-V": 128.2, "PBE0-D3(BJ)": 120.2, "r²SCAN-D4": 93.7, "LC-ωPBE-D3(BJ)": 146.0, "ωB97M-V in C-PCM": 130.0}, "range_over_the_methods_kJ_per_mol": 52.3, "that_range_as_percent_of_ωB97M-V's_barrier": 41, "by_ωB97M-V_it_runs": "from the separate reactants to saddle 2", "its_parts_by_ωB97M-V_kJ_per_mol": {"energy_in_a_vacuum": 82.7, "the_continuum": 5.9, "zero_point_energy": -5.1, "thermal_enthalpy": 4.2, "minus_T_times_entropy": 40.5}, "the_same_rise_by_the_structures'_B3LYP-D4_kJ_per_mol": 119.2}, "rates": [{"celsius": 25, "barrier_by_ωB97M-V_kJ_per_mol": 128.2, "log10_of_the_rate_per_second_with_1_mol_per_L_of_etchant": {"ωB97M-V": -9.7, "PBE0-D3(BJ)": -8.3, "r²SCAN-D4": -3.6, "LC-ωPBE-D3(BJ)": -12.8, "ωB97M-V in C-PCM": -10.0}, "log10_of_the_dilute_rate_constant_from_the_separate_reactants_by_ωB97M-V_L_per_mol_s": -9.7}, {"celsius": 80, "barrier_by_ωB97M-V_kJ_per_mol": 136.8, "log10_of_the_rate_per_second_with_1_mol_per_L_of_etchant": {"ωB97M-V": -7.4, "PBE0-D3(BJ)": -6.2, "r²SCAN-D4": -2.3, "LC-ωPBE-D3(BJ)": -10.0, "ωB97M-V in C-PCM": -7.6}}], "another_path": {"mechanism": "oxidation in one step", "points": ["the reactants' complex", {"point": "saddle 3", "what": "Between the two ends of its descents, Ge2–O5 forms, Sn3–O5 forms, Ge2–Sn3 breaks and O4–O5 breaks.", "unstable_mode_per_cm": "349i", "that_mode_mostly_changes": ["O4–O5", "Ge2–O5", "Sn3–O5"], "free_energy_at_25_C_kJ_per_mol": {"ωB97M-V": 139.0, "PBE0-D3(BJ)": 131.8, "r²SCAN-D4": 107.4, "LC-ωPBE-D3(BJ)": 158.0, "ωB97M-V in C-PCM": 134.1}, "energy_without_thermal_terms_by_ωB97M-V_kJ_per_mol": 88.1, "centre": "Ge2", "centre's_charge": 0.62, "centre's_neighbours": [{"atoms": "Ge2–Sn3", "group": "SnH₃(O), which leaves", "length_ang": 2.697, "bond_order": 0.77, "charge": 0.63}, {"atoms": "Ge2–O1", "group": "OH", "length_ang": 1.856, "bond_order": 0.69, "charge": -0.85, "hydrogen_bonds_accepted": 1, "angle_from_the_leaving_atom": 118}, {"atoms": "Ge2–O5", "group": "O(O)(Sn)", "length_ang": 2.382, "bond_order": 0.23, "charge": -0.59, "hydrogen_bonds_accepted": 0, "angle_from_the_leaving_atom": 56}, {"atoms": "Ge2–H10", "group": "H", "length_ang": 1.56, "bond_order": 0.89, "charge": -0.14, "angle_from_the_leaving_atom": 104}, {"atoms": "Ge2–H11", "group": "H", "length_ang": 1.546, "bond_order": 0.93, "charge": -0.11, "angle_from_the_leaving_atom": 120}], "other_changing_bonds": [{"atoms": "Sn3–O5", "length_ang": 2.419, "bond_order": 0.22}, {"atoms": "O4–O5", "length_ang": 1.598, "bond_order": 0.8}]}, "the products' complex"], "barrier_at_25_C_kJ_per_mol": {"ωB97M-V": 139.0, "PBE0-D3(BJ)": 131.8, "r²SCAN-D4": 107.4, "LC-ωPBE-D3(BJ)": 158.0, "ωB97M-V in C-PCM": 134.1}}, "rival_saddles": [{"between_the_same_states_as": "saddle 3", "point": "saddle 4", "what": "Between the two ends of its descents, Ge2–O4 forms, Sn3–O4 forms, Ge2–Sn3 breaks, O4–O5 breaks, H9 moves from O1 to O7 and H20 moves from O7 to O5.", "unstable_mode_per_cm": "559i", "that_mode_mostly_changes": ["O4–O5", "Ge2–O4", "Sn3–O4"], "free_energy_at_25_C_kJ_per_mol": {"ωB97M-V": 153.1, "PBE0-D3(BJ)": 126.5, "r²SCAN-D4": 81.8, "LC-ωPBE-D3(BJ)": 181.1, "ωB97M-V in C-PCM": 148.1}, "energy_without_thermal_terms_by_ωB97M-V_kJ_per_mol": 99.3, "centre": "Ge2", "centre's_charge": 0.72, "centre's_neighbours": [{"atoms": "Ge2–Sn3", "group": "SnH₃(O), which leaves", "length_ang": 2.802, "bond_order": 0.63, "charge": 0.64}, {"atoms": "Ge2–O1", "group": "OH", "length_ang": 1.821, "bond_order": 0.75, "charge": -0.85, "hydrogen_bonds_accepted": 1, "angle_from_the_leaving_atom": 129}, {"atoms": "Ge2–O4", "group": "OH(O)(Sn)", "length_ang": 2.283, "bond_order": 0.29, "charge": -0.45, "hydrogen_bonds_accepted": 0, "angle_from_the_leaving_atom": 59}, {"atoms": "Ge2–H10", "group": "H", "length_ang": 1.555, "bond_order": 0.87, "charge": -0.13, "angle_from_the_leaving_atom": 96}, {"atoms": "Ge2–H11", "group": "H", "length_ang": 1.539, "bond_order": 0.93, "charge": -0.1, "angle_from_the_leaving_atom": 109}], "other_changing_bonds": [{"atoms": "Sn3–O4", "length_ang": 2.559, "bond_order": 0.2}, {"atoms": "O4–O5", "length_ang": 1.754, "bond_order": 0.67}]}], "net_reaction": {"about": "That bond's reaction with the neutral reagent, between separate molecules in the continuum with no explicit water, each at 1 mol/L but for water, which is pure. The path's own products may differ from these, as by taking up water. Against eight measured equilibria, ωB97M-V's net reactions are 28 kJ/mol (109%) too favourable for the four in which HF replaces a borate's OH, and 6 (47%) off on average for the rest.", "smiles": "OO + [OH][GeH2][SnH3] >> O + [OH][GeH2][O][SnH3]", "free_energy_at_25_C_kJ_per_mol": {"ωB97M-V": -358.6, "PBE0-D3(BJ)": -341.7, "r²SCAN-D4": -354.9, "LC-ωPBE-D3(BJ)": -359.0, "CCSD(T)": -371.2, "ωB97M-V in C-PCM": -353.1}, "energy_without_thermal_terms_by_ωB97M-V_kJ_per_mol": -371.7}, "other_saddles_or_held_points": {"about": "These are the structures' own B3LYP-D4 energies, with no thermal terms, above the reactants' complex. None is on the paths above.", "list": [{"between": ["intermediate 1", "a side reaction's product"], "is_a_saddle": true, "energy_kJ_per_mol": 75.6, "changing_bonds_ang": ["O–Ge 2.00", "O–H 1.53", "O–H 1.03", "O–H 1.35", "O–H 1.10"]}, {"between": ["the reactants' complex", "an adduct"], "is_a_saddle": true, "energy_kJ_per_mol": 88.0, "changing_bonds_ang": ["O–H 1.09", "Ge–O 2.36", "O–H 1.06", "O–H 1.39", "O–H 1.12", "O–H 1.32", "O–H 1.44"]}, {"between": ["the products' complex", "a side reaction's product"], "is_a_saddle": true, "energy_kJ_per_mol": 93.0, "changing_bonds_ang": ["O–Ge 2.08", "Ge–Sn 2.77", "Sn–O 2.62", "O–O 1.70", "O–H 1.63"]}, {"between": ["the reactants' complex", "the products' complex"], "is_a_saddle": true, "energy_kJ_per_mol": 116.0, "changing_bonds_ang": ["Ge–Sn 2.80", "Ge–O 1.92", "Sn–O 2.82", "O–O 1.58", "O–H 1.56", "O–H 1.02"]}]}, "starts_in_the_search": 25625, "series": ["MH₂(OH)–M′H₃, in which what changes is the elements M and M′", "GeH₂(OH)–SnH₃ with each etchant"], "structures_ang": {"the separate cluster": ["O -2.188 -0.369 0.430", "Ge -0.466 -1.012 0.365", "Sn 1.177 0.925 -0.275", "H -2.415 0.097 -0.390", "H -0.464 -2.180 -0.650", "H -0.284 -1.564 1.792", "H 0.650 1.684 -1.721", "H 2.761 0.315 -0.523", "H 1.230 2.103 0.971"], "the reactants' complex": ["O -0.678 -0.028 -0.603", "Ge -2.232 -0.925 -0.162", "Sn -1.643 -2.522 1.827", "O 1.881 0.967 1.103", "O 0.520 1.306 1.442", "O -0.092 2.076 -2.196", "O 1.630 -1.472 -0.234", "O 2.273 2.614 -0.950", "H 0.093 -0.647 -0.636", "H -2.696 -1.638 -1.451", "H -3.190 0.232 0.175", "H -2.936 -3.601 2.152", "H -0.247 -3.436 1.427", "H -1.313 -1.605 3.237", "H 2.092 1.617 0.367", "H -0.004 0.841 0.732", "H 0.000 1.769 -3.111", "H -0.374 1.277 -1.680", "H 1.362 -2.163 0.393", "H 1.851 -0.692 0.326", "H 2.274 3.552 -0.703", "H 1.430 2.478 -1.456"], "saddle 1": ["O 1.346 -2.195 -0.802", "Ge -0.378 -1.227 -0.959", "Sn 0.712 1.079 -1.585", "O -2.792 0.530 -1.715", "O -2.289 -0.290 -0.627", "O 2.108 -1.098 1.462", "O 0.641 0.901 2.069", "O -1.700 1.090 1.432", "H 1.938 -2.015 -1.547", "H -0.716 -1.686 0.474", "H -0.970 -2.055 -2.119", "H 1.061 1.181 -3.269", "H -0.294 2.424 -1.200", "H 2.205 1.305 -0.762", "H -2.394 1.404 -1.548", "H -2.255 0.774 2.163", "H 2.046 -1.786 2.141", "H 1.882 -1.554 0.587", "H 1.099 1.670 1.688", "H 1.176 0.061 1.784", "H -1.982 0.552 0.593", "H -0.442 0.936 1.741"], "intermediate 1": ["O 0.310 -2.500 -0.543", "Ge 0.143 -0.692 -1.380", "Sn 2.196 0.299 -0.070", "O -1.368 1.415 -2.827", "O -0.180 1.312 -1.989", "O -0.278 -1.838 1.884", "O -0.936 2.212 0.346", "O -1.424 0.352 1.966", "H 1.212 -2.848 -0.621", "H -1.326 -0.666 -0.911", "H 0.358 -1.149 -2.838", "H 3.473 -0.860 -0.072", "H 1.839 0.635 1.577", "H 2.828 1.746 -0.755", "H -2.090 1.140 -2.232", "H 0.545 -1.778 2.393", "H -0.621 1.920 -0.574", "H -0.007 -2.150 0.946", "H -0.234 2.782 0.696", "H -2.375 0.169 1.878", "H -0.892 -0.587 1.874", "H -1.173 1.086 1.253"], "saddle 2": ["O -1.998 0.547 -2.470", "Ge -0.976 -0.370 -1.106", "Sn -1.485 1.438 0.835", "O -0.021 -0.758 0.663", "O 0.987 -2.003 0.883", "O -0.986 3.049 -2.710", "O 1.692 -1.647 3.344", "O 2.893 -1.164 -0.643", "H -2.930 0.619 -2.213", "H 0.325 -0.307 -1.929", "H -1.708 -1.728 -1.150", "H -0.152 2.473 1.168", "H -2.091 0.852 2.333", "H -2.732 2.436 0.169", "H 1.777 -1.717 0.301", "H 1.264 -1.865 1.857", "H -1.381 2.140 -2.618", "H -1.108 3.452 -1.837", "H 1.098 -2.109 3.959", "H 1.624 -0.710 3.591", "H 3.456 -1.863 -1.015", "H 2.452 -0.762 -1.411"], "the products' complex": ["O 1.438 -1.042 -1.117", "Ge 0.104 -0.463 -2.202", "Sn -2.691 -0.295 -0.211", "O 0.492 -1.923 1.301", "O -1.055 0.444 -1.182", "O 0.234 0.395 2.750", "O 0.347 2.065 0.531", "O 2.797 1.178 -0.253", "H 2.015 -0.282 -0.846", "H 0.686 0.528 -3.216", "H -0.543 -1.741 -2.748", "H -3.991 0.084 -1.249", "H -2.681 0.577 1.250", "H -2.401 -1.969 -0.046", "H -0.391 -2.282 1.117", "H 0.830 -1.632 0.416", "H -0.654 0.402 3.139", "H 0.292 -0.465 2.262", "H -0.192 1.539 -0.112", "H 0.281 1.543 1.366", "H 3.137 1.729 -0.974", "H 1.946 1.609 0.026"], "saddle 3": ["O 0.436 -0.766 2.517", "Ge -1.014 0.362 2.261", "Sn -0.978 2.036 0.147", "O -0.625 -1.535 -1.065", "O -0.906 -0.378 -0.001", "O 2.559 0.105 1.041", "O -1.765 -0.300 -3.044", "O 1.907 -1.244 -1.210", "H 0.322 -1.546 1.951", "H -0.763 1.290 3.489", "H -2.286 -0.464 2.562", "H 0.541 2.183 -0.640", "H -2.249 2.022 -1.015", "H -1.199 3.555 0.990", "H -1.032 -1.110 -1.895", "H 2.387 -2.087 -1.214", "H 3.382 -0.182 1.465", "H 1.835 -0.173 1.660", "H -1.175 -0.108 -3.791", "H -1.980 0.571 -2.666", "H 0.400 -1.461 -1.158", "H 2.202 -0.771 -0.383"], "saddle 4": ["O -0.729 -1.508 -0.915", "Ge 0.848 -0.758 -1.432", "Sn 2.731 0.648 0.095", "O 0.263 1.164 -0.346", "O -1.069 2.303 -0.292", "O -0.449 0.378 2.068", "O -2.784 0.299 -0.849", "O -0.660 -2.302 1.660", "H -1.478 -0.858 -0.922", "H 1.690 -2.059 -1.562", "H 0.668 -0.059 -2.791", "H 2.482 0.966 1.755", "H 3.202 2.059 -0.750", "H 3.957 -0.558 -0.066", "H 0.006 0.825 0.583", "H 0.319 0.543 2.637", "H -0.797 2.793 -1.087", "H -0.537 -0.610 2.035", "H -3.197 0.431 -1.715", "H -2.230 1.110 -0.696", "H -0.724 -2.113 0.686", "H -1.513 -2.692 1.902"]}, "run_times": ["search by a learned potential (OrbMol-v2) plus a model of solvation, 4 runs (13 to 22 atoms): 121 to 1,803 s each on 16 vCPUs (AMD EPYC).", "convergence of saddles, with the descents to their ends, by B3LYP-D4 in C-PCM water, in PySCF, 9 runs (22 atoms): 666 to 3,465 s each on 8 vCPUs (AMD EPYC, Intel Xeon).", "relaxation of the lowest candidates by B3LYP-D4 in C-PCM water, in PySCF, 6 runs (22 atoms): 142 to 933 s each on 8 vCPUs (AMD EPYC, Intel Xeon).", "search by a learned potential (OrbMol-v2) plus a model of solvation, 3 runs (22 atoms): 253 to 338 s each on 32 vCPUs (AMD EPYC).", "vibrations by B3LYP-D4 in C-PCM water, in PySCF, 7 runs (22 atoms): 400 to 625 s each on 16 vCPUs (AMD EPYC, Intel Xeon).", "def2-TZVPD single points in PySCF, in four functionals in SMD water, and in ωB97M-V also in C-PCM and a vacuum, 15 runs (3 to 22 atoms): 18 to 1,036 s each on 4 vCPUs (AMD EPYC, Intel Xeon).", "search by a learned potential (OrbMol-v2) plus a model of solvation, 4 runs (3 to 10 atoms): 10 to 175 s each on 4 vCPUs (AMD EPYC).", "relaxation of the lowest candidates by B3LYP-D4 in C-PCM water, in PySCF, 5 runs (3 to 13 atoms): 17 to 174 s each on 4 vCPUs (AMD EPYC).", "vibrations by B3LYP-D4 in C-PCM water, in PySCF, 5 runs (3 to 13 atoms): 7 to 184 s each on 4 vCPUs (AMD EPYC, Intel Xeon)."]}